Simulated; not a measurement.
{"formula": "Bi12SiO20", "space_group": "I23", "property": "relaxed structure and ground state", "method": {"name": "LAK", "program": "VASP 6.6.1", "in_general": "The crystal is relaxed with density functional theory in VASP, a plane-wave PAW code, using LAK, a meta-GGA functional, with spin. DFT starts from a learned potential's guess (PET-MAD or PET-OMat) where that lies near the starting structure, and from the starting structure too where the guess goes far. A few collinear magnetic orders are tried wherever a moment survives, and the relaxation keeps the starting symmetry unless such an order lowers it. All this is at 0 K, for perfectly ordered crystals, without zero-point energy, spin–orbit coupling, a Hubbard U or long-range dispersion forces. VASP gives the energies, forces and stresses, and our own optimiser moves the atoms and the cell, with the stress corrected for the finite cutoff.", "caveats": ["Spin–orbit coupling, which is left out, may narrow this gap. In our tests on 266 insulators with bismuth, pooled over methods from PBE and r²SCAN to hybrids and G₀W₀, it took 0.45 eV off the gap in the median, and up to 1.7."]}, "values": {"volume_Å3_per_atom": 16.62, "density_g_per_cm3": 8.65, "formation_energy_eV_per_atom": -1.477, "band_gap_eV": 2.9, "least_direct_gap_eV": 3.19, "magnetic_order": "none"}, "structure": {"cell": {"a": 10.313}, "sites": [["Bi", "24f", 0.0168, 0.1771, 0.3168], ["Si", "2a", 0, 0, 0], ["O", "8c", 0.1959, 0.1959, 0.1959], ["O", "8c", 0.4076, 0.4076, 0.4076], ["O", "24f", 0.0154, 0.3663, 0.7491]], "relaxed_in": "LAK", "starting_structure": "a measured one from the Crystallography Open Database", "before_relaxation": {"space_group": "I23", "cell": {"a": 10.104}, "sites": [["Bi", "24f", 0.0159, 0.1757, 0.3173], ["Si", "2a", 0, 0, 0], ["O", "8c", 0.1965, 0.1965, 0.1965], ["O", "8c", 0.406, 0.406, 0.406], ["O", "24f", 0.0147, 0.3655, 0.7528]]}}, "measured": ["Measured at an unlisted temperature: a = 10.104 Å (Appl. Phys. A 74, S1016, 2002; COD 1533225). The relaxed volume is 6.3% larger. In the measured cell, the relaxed fractional coordinates put every atom within 0.04 Å of its measured place."], "notes_on_the_results": {"notes": ["Relaxed Bi₁₂SiO₂₀: space group I23, 33 atoms in the primitive cell, 16.62 Å³ per atom, 8.65 g/cm³", "Neighbours: Bi has 5 O (3 at 2.09 to 2.24 and 2 at 2.67 to 2.72 Å) [1 more O at 3.17 Å]. Si has 4 O at 1.65 Å [SiO₄ tetrahedron]. O1 has 3 Bi at 2.24 Å. O2 has 1 Si at 1.65 Å and 3 Bi at 2.72 Å. O3 has 3 Bi (1 at 2.09, 1 at 2.24 and 1 at 2.67 Å, the nearest two 121° apart). The shortest Bi–Bi distance is 3.67 Å and Bi–Si 3.75 Å.", "Formation energy: −1.477 eV per atom, from rhombohedral Bi (space group R-3m), Si (space group Fd-3m) and O₂ molecules.", "Magnetism: no moments survive from a start with parallel spins.", "Band gap (LAK): 2.90 eV, indirect, from Γ to H. The least direct gap is 3.19 eV, at a point near k = (0.6, 0, 0). Spin–orbit coupling, which is left out, may narrow this gap. In our tests on 266 insulators with bismuth, pooled over methods from PBE and r²SCAN to hybrids and G₀W₀, it took 0.45 eV off the gap in the median, and up to 1.7. Here k is in the reciprocal axes of the conventional cell."]}, "run_times": {"this_calculation": ["The learned potential PET-MAD, first guess at the structure, which DFT may not use (33 atoms): 16 s on 4 vCPUs (AMD EPYC).", "VASP, LAK single point (33 atoms, 3×3×3 k-mesh, spin-polarised, light settings): 14 min on 4 vCPUs (Intel Xeon).", "The learned potential PET-OMat, finite-difference Hessian to precondition DFT's relaxation, 2 runs (33 atoms): 7 to 8 s each on 4 vCPUs (AMD EPYC).", "VASP, LAK relaxation, 2 runs (33 atoms): 14 min (32 k-points, 3 steps) and 14 min (3×3×3 k-mesh, 5 steps) on 16 vCPUs (AMD EPYC).", "VASP, LAK single point with band energies (33 atoms, 3×3×3 k-mesh, bands at 62 k-points): 27 min on 16 vCPUs (AMD EPYC).", "Together these used 16 vCPU-hours."]}}